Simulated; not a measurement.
{"formula": "Co2GaAl", "space_group": "P4/mmm", "property": "surface energy and work function", "of": {"face": "(0 0 1)", "terminations": ["GaAl, with 2 Co at 1.46 Å beneath it as cut", "2 Co, with GaAl at 1.46 Å beneath it as cut"]}, "method": {"name": "r²SCAN on a slab", "program": "dft", "known_error": "In our r²SCAN tests on four faces of Fe and Ni, work functions were 0.25 to 1.0 eV too low, and Fe's mean surface energy matched measurement; other magnets' are untested."}, "notes": ["The slab was started in the crystal's magnetic order, and no other was tried at the face.", "The surface stress is rough: in our test on one face of a metal, it went from 0.8 to 1.9 N/m with the mesh and the thickness.", "The moments are sizes, for each element's outermost atoms, however deep those lie. Each is within a sphere whose radius is about 0.4 of its atom's shortest bond, so a change in that bond at the face changes the value by that alone.", "The cut breaks 25.3 Co–Al (2.47 Å) and 25.3 Co–Ga (2.47 Å) bonds per nm², for the two new faces together.", "The slab's two sides differ, so its energy and stress are their means, and any pair of numbers is in the order of the terminations.", "The slab is bare and stoichiometric. A learned potential (PET-OMat) chose its cut and starting positions, from which r²SCAN relaxed it, with its middle held. A reconstruction may have been missed, and no other thickness was tried.", "The remaining notes are on the crystal's structure and ground state.", "r²SCAN puts the magnetic metals Cr, Fe and Co too low in energy beside many of their compounds, so one that has been made can seem unstable, most of all where that element is among its competing phases.", "r²SCAN can give a metal moments that are too large, or that the real one lacks, and can choose the wrong order."], "caution": "Some of these results are doubtful; see the notes after them.", "values": {"mean_surface_energy_J_per_m2": 2.56, "work_function_eV": [4.12, 4.22], "mean_tensile_surface_stress_averaged_over_directions_N_per_m": 2.9, "outer_atoms_move_out_from_slab_middle_A": [{"Ga": 0.08, "Al": -0.07}, {"Co": 0.11}], "moment_within_spheres_of_topmost_atoms_μB": [{"Co": 0.71}, {"Co": 1.81}], "their_moment_within_spheres_in_the_crystal_μB": [{"Co": 0.71}, {"Co": 0.71}]}, "structure": {"cell": {"a": 3.973, "c": 2.919}, "sites": [["Co", "2e", 0, 0.5, 0.5], ["Ga", "1a", 0, 0, 0], ["Al", "1c", 0.5, 0.5, 0]], "relaxed_in": "r²SCAN", "starting_structure": "a calculated one from the Alexandria database", "slab": {"atoms": 16, "thickness_A": 11.7, "surface_cell": {"a": 3.97, "b": 3.97, "gamma": 90.0}}}, "ground_state": {"method": "r²SCAN", "program": "dft", "energy_above_hull_meV_per_atom": 2, "magnetic_order": "antiferromagnetic"}, "notes_on_the_results": {"notes": ["Those differ slightly, which adds to the error of any difference between the runs, and can by itself fail a check.", "Another cut of this face gives 2.6 J/m²."]}, "run_times": {"this_property": ["The learned potential PET-OMat, first guess at the structure, which DFT may not use (4 atoms): 9 s on 4 vCPUs (AMD EPYC).", "The learned potential PET-OMat, screening and relaxations of candidate slabs, 3 runs (at most 96 atoms): from 19 s (1 face) to 1.9 min (13 faces) on 16 vCPUs, summing to 2.9 min.", "r²SCAN relaxation in a fixed cell, 4 runs (spin-polarised, cell with vacuum): from 40 s (12 atoms, 130 k-points, 5 steps) to 88 s (32 atoms, 49 k-points, 5 steps) on 16 vCPUs (AMD EPYC), summing to 4.7 min.", "r²SCAN single point, 9 runs (spin-polarised): from 15 s (4 atoms, 4,508 k-points) to 3.4 min (32 atoms, 100 k-points, cell with vacuum) on 16 vCPUs (AMD EPYC), summing to 10 min.", "r²SCAN relaxation in a fixed cell (16 atoms, 100 k-points, spin-polarised, cell with vacuum, 7 steps): 7.7 min on 16 vCPUs (AMD EPYC).", "Together these used 6.8 vCPU-hours.", "These runs were for 5 cuts of its faces together."]}}